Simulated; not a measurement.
{"formula": "Li4Si2H", "space_group": "Cmmm", "property": "plasma frequency and Fermi velocity", "method": {"name": "r²SCAN", "program": "The DFT code and BoltzTraP2 26.3.1", "known_error": "In our tests on 28 metals, its plasma frequencies missed the measured ones by 13% in the median and were mostly too high, most of all in the magnets Fe and FeSn, at 1.7 and 2.6 times the measured."}, "notes": ["BoltzTraP2 interpolated the bands from 375 irreducible k-points. The sums over the Fermi surface are at 300 K, without spin–orbit coupling. The plasma frequency is Drude's, unscreened. All electrons are taken to have one mean free path λ, which isn't calculated. Correlations that make electrons heavier are left out."], "values": {"plasma_frequency_eV": 3.71, "rms_fermi_velocity_1e5_m_per_s": 9.14, "resistivity_times_mean_free_path_1e-16_ohm_m2": 33.5, "lowest_plasma_frequency_eV": 1.91, "highest_plasma_frequency_eV": 5.09, "resistivity_times_mean_free_path_along_best_axis_1e-16_ohm_m2": 18.6, "resistivity_times_mean_free_path_along_worst_axis_1e-16_ohm_m2": 107}, "structure": {"cell": {"a": 3.746, "b": 11.752, "c": 4.124}, "sites": [["Li", "2a", 0, 0, 0], ["Li", "2c", 0.5, 0, 0.5], ["Li", "4i", 0, 0.3317, 0], ["Si", "4j", 0, 0.1865, 0.5], ["H", "2b", 0.5, 0, 0]], "relaxed_in": "r²SCAN", "starting_structure": "a calculated one from the Open Quantum Materials Database"}, "ground_state": {"method": "r²SCAN", "program": "dft", "energy_above_hull_meV_per_atom": 0, "magnetic_order": "none"}, "notes_on_the_results": {"notes": ["The plasma frequency is 5.09 eV along c, 3.43 along a and 1.91 along b, with a root mean square of 3.71. On their own k-mesh, these sums have 0.082 states per eV and atom at the Fermi level.", "The resistivity times λ is 18.6 × 10⁻¹⁶ Ω m² along c, 37.7 along a and 107 along b, with a harmonic mean of 33.5."]}, "run_times": {"this_property": ["r²SCAN single point with band energies (7 atoms, 480 k-points, bands at 156 k-points): 11 s on 4 vCPUs (AMD EPYC).", "r²SCAN single point with band energies, 2 runs (7 atoms, 480 k-points): 5 s (bands at 320 k-points) and 6 s (bands at 375 k-points) on 16 vCPUs (AMD EPYC).", "BoltzTraP2, band interpolation and Boltzmann transport, 2 runs (7 atoms, 2 bands): 5 s (156 irreducible k-points) and 6 s (375 irreducible k-points) on 4 vCPUs (Intel Xeon).", "Together these used 4.4 vCPU-minutes."]}}